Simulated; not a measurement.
{"formula": "Ti2FeRu", "space_group": "Fm-3m", "property": "optical response and colour of a metal", "method": {"name": "r²SCAN", "program": "dft", "known_error": "In our tests on 21 metals, its reflectance near 633 nm missed the measured one by 4 percentage points in the median, but by 19 to 28 in copper, TiN and AuAl₂, and in an earlier test by 38 in VN."}, "notes": ["The spectrum is that of independent particles, without local fields or spin–orbit coupling. The free electrons' damping isn't calculated, but taken as 0.1 eV. The transitions between bands are smeared by 0.1 eV, and their lifetimes, which would smooth peaks and dips, are left out.", "A reflectance is a flat surface's at normal incidence, and the colour is that of its mirror reflection in daylight. They and ε are means over polarisations. The film is free-standing and has that mean ε, and the sunlight is AM1.5G. The sphere is far smaller than the wavelength, and a value for a range is a mean over photon energy.", "The lowest plasmon is taken as the first energy at which ε₁ rises through zero with an ε₂ under 2, or under 5 if that zero is sharp. The strongest peak of energy loss can lie far higher. Over 8 eV ε₁ often grazes zero, so the plasmon can be many eV wide, and another zero could have counted. Its energy hasn't been tested against measurement.", "The remaining notes are on the crystal's structure and ground state.", "r²SCAN puts the magnetic metals Cr, Fe and Co too low in energy beside many of their compounds, so one that has been made can seem unstable, most of all where that element is among its competing phases."], "structure": {"cell": {"a": 6.016}, "sites": [["Ti", "8c", 0.25, 0.25, 0.25], ["Fe", "4a", 0, 0, 0], ["Ru", "4b", 0.5, 0.5, 0.5]], "relaxed_in": "r²SCAN", "starting_structure": "a calculated one from the Alexandria database"}, "values": {"unscreened_plasma_energy_of_free_electrons_eV": 4.1, "lowest_plasmon_eV": 10.57, "interband_onset_eV": null, "reflectance_percent": {"450 nm": 62, "550 nm": 60, "633 nm": 60, "650 nm": 60}, "permittivity_at_633_nm": {"ε1": 23, "ε2": 41}, "interband_ε2": {"0.5 eV": 18, "0.75 eV": 13, "1 eV": 16, "1.25 eV": 18, "1.5 eV": 23, "2 eV": 40, "3 eV": 28, "5 eV": 12}, "colour_CIELAB": {"L*": 82, "a*": 0, "b*": -2, "C*": 2}, "sunlight_absorbed_by_an_opaque_piece_percent": 43, "daylight_through_a_10_nm_film_percent": 9, "absorption_of_a_small_sphere_in_water_um2_per_um3": {"400 to 700 nm": 6.6, "700 to 1350 nm": 2.3}, "mean_interband_ε2_from_800_to_2500_nm": 17}, "ground_state": {"method": "r²SCAN", "program": "dft", "energy_above_hull_meV_per_atom": 21, "magnetic_order": "none"}, "notes_on_the_results": {"notes": ["The mean ε₁ first rises through zero at 0.68 eV, but with an ε₂ of 18 that is too damped to count as a plasmon. The lowest zero that is sharp, or has little loss, is the plasmon at 10.57 eV.", "Up to 8 eV, the mean ε₂ of the transitions between bands has a local peak of 41 at 2.5 eV. It is already over 1 at 0.3 eV, the lowest energy that is looked at, so no onset is given. A clear window, in which it stays under 1 just above the plasmon, is looked for only where the plasmon lies under 5 eV.", "Between 0.5 and 5 eV, a small sphere of it in water absorbs with its most prominent peak at 0.68 eV, where its cross-section for each volume is 3.9 μm² per μm³ and ε is 0.40 + 18i. By 5 eV that cross-section has risen further, to 34. The sphere's plasmon needs ε₁ near −3.5 and a small ε₂."]}, "run_times": {"this_property": ["r²SCAN single point with independent-particle optics (4 atoms, 10×10×10 k-mesh, 67 bands, k·p interpolation between the k-points): 22 s on 4 vCPUs (AMD EPYC)."]}}